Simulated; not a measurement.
{"formula": "AuRhF5", "space_group": "C2/c", "property": "refractive index and optical absorption", "method": {"name": "r²SCAN by independent particles, moved to HSE06's gap, without excitons, local fields, phonons or spin–orbit coupling", "program": "dft", "known_error": "We have no test on magnets, and in our tests on 54 other crystals with direct gaps over 1.2 eV, it missed the refractive index measured below the gap by 3% on average."}, "notes": ["Spin–orbit coupling, which is left out, may change the gap and this spectrum.", "The onsets share the error of HSE06's gap. We have no test on such magnets, and in our tests on 44 magnetic insulators of 3d metals HSE06 missed the measured gap by 0.7 eV on average.", "Coordinates of k are in the reciprocal axes of the conventional cell.", "The remaining notes are on the crystal's structure and ground state.", "r²SCAN can choose the wrong magnetic order, or give one to a crystal that really has none."], "caution": "Some of these results are doubtful; see the notes after them.", "structure": {"cell": {"a": 6.219, "b": 9.477, "c": 7.318, "beta": 102.2}, "sites": [["Au", "4e", 0, 0.3619, 0.25], ["Rh", "4a", 0, 0, 0], ["F", "4e", 0, 0.9194, 0.25], ["F", "8f", 0.0684, 0.1958, 0.4469], ["F", "8f", 0.1781, 0.4729, 0.9227]], "relaxed_in": "r²SCAN", "starting_structure": "a calculated one from the Alexandria database"}, "values": {"refractive_index_at_long_wavelengths": 2.04, "electronic_permittivity": 4.15, "refractive_index_at_589_nm": 2.52, "refractive_index_at_589_nm_by_polarisation": {"at 34° from c": 2.02, "at 47° from a": 2.69, "along b": 2.78}, "birefringence_at_long_wavelengths": 0.335, "birefringence_at_589_nm": 0.751, "abbe_number": null, "onset_of_direct_absorption_at_1_per_μm_eV": 2.19, "onset_above_band_gap_eV": 0.19, "onset_of_direct_absorption_at_10_per_μm_eV": 2.3, "direct_absorption_at_589_nm_per_μm": 0, "efficiency_of_an_ideal_solar_cell_0.5_μm_thick_by_direct_absorption_percent": 17.0}, "ground_state": {"method": "r²SCAN", "program": "dft", "energy_above_hull_meV_per_atom": 99, "magnetic_order": "ferromagnetic"}, "notes_on_the_results": {"notes": ["Every transition is moved up by 1.47 eV, which makes the least direct gap 2.15 eV, as in HSE06. The band gap in HSE06 is 1.99 eV, and without phonons nothing is absorbed between the two.", "The transition across r²SCAN's least direct gap, at a point near k = (0.27, 0, −0.02), is forbidden or nearly so: its Kane energy 2|p|²/m is under 0.01 eV. No transition at that point up to 3.0 eV higher has a mean Kane energy of 1 eV.", "Some polarisation reaches 1 per μm at 2.18 eV, and at 2.31 eV all of them do, a spread of 0.13 eV. The first polarisation lies at 45° from a and the last at 23° from c, 80° apart.", "Up to 9 eV, the mean ε₂, smoothed by 0.1 eV, has peaks of 4.8 at 2.5 eV, 2.4 at 4.2 eV, 1.7 at 5.9 eV and 2.8 at 7.6 eV.", "The mean index rises by 0.0324 from 656 to 486 nm, for an Abbe number of 47.2, which doesn't count, since the crystal absorbs at or near those wavelengths.", "Sunlight (AM1.5G) offers 14.7 mA/cm² above the band gap of 1.99 eV, of which a film 500 nm thick on a mirror, with no reflection at its front, absorbs 10.9 by direct transitions. With only the radiative loss of a perfect absorber with that gap, a film's efficiency would be 17.0%. That is as uncertain as the absorption near the edge.", "The shift exceeds the gap that it corrects, so the strength of the absorption near the edge is uncertain. Where that absorption is strong, the index is uncertain too, even at long wavelengths. In a magnet one shift for all transitions is crude, and those within an ion's own shell, which colour many such crystals, are missing. If p, d or f levels of Au form a band edge, spin–orbit coupling mixes them, which can brighten a weak or forbidden transition, though not one that parity forbids, and can shrink the spread between polarisations.", "The remaining notes are on the crystal's structure and ground state.", "Without a U, the gap in r²SCAN of a compound with moments on an open d shell can be several times too narrow."]}, "run_times": {"this_property": ["HSE06 single point with band energies (14 atoms, 30 k-points, bands at 8 k-points, spin-polarised): 58 s on 16 vCPUs (AMD EPYC).", "r²SCAN single point with independent-particle optics, 2 runs (14 atoms, 192 k-points, spin-polarised): 35 s (1 k-point for the optics, 29 empty bands) and 4.4 min (55 empty bands, k·p interpolation between the k-points) on 16 vCPUs (AMD EPYC).", "Together these used 95 vCPU-minutes."]}}